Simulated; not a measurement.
{"formula": "Be2SiO4", "space_group": "R-3", "property": "the electronic and static permittivities, Born charges and optical vibrations at Γ", "method": {"name": "the dielectric response, starting from the crystal as relaxed in r²SCAN+D4", "program": "our DFT code", "run_in": "r²SCAN+D4", "as_run": ["Our DFT code calculated the response to a field by perturbation theory in r²SCAN, and the vibrations at Γ from displacements in r²SCAN+D4, for the relaxed crystal."], "by_quantity": ["birefringence: r²SCAN, of the electrons alone, at long wavelengths; in size", "electronic permittivity: r²SCAN", "refractive index: r²SCAN, of the electrons alone, at long wavelengths"], "in_general": "Perturbation theory gives the electronic permittivity and, except in most magnets, the Born charges. Where it can't take the ground state's functional, another stands in. Harmonic vibrations give the ions' part. Against measurements, r²SCAN's electronic permittivity was typically 5% off (HSE06's 2%), at worst 31% high or 66% low, and the top frequency 3%. Across 120 crystals, r²SCAN's static permittivity was typically 4% off below 20, and 21% above. Our DFT code gives the electrons' response and force constants. A repeat uses VASP. Our own scripts take slopes where runs give only forces or Berry phases, impose symmetry and sum rules, find the modes, and apply Gonze and Lee's formulas."}, "notes": ["Our DFT code calculated the response to a field by perturbation theory in r²SCAN, and the vibrations at Γ from displacements in r²SCAN+D4, for the relaxed crystal."], "structure": {"cell": {"a": 12.432, "c": 8.222}, "sites": [["Be", "18f", 0.0157, 0.21, 0.4156], ["Be", "18f", 0.0175, 0.2118, 0.0844], ["Si", "18f", 0.016, 0.2116, 0.7499], ["O", "18f", 0.0002, 0.6673, 0.5834], ["O", "18f", 0.0868, 0.2089, 0.5845], ["O", "18f", 0.0879, 0.2095, 0.2498], ["O", "18f", 0.0879, 0.2099, 0.9154]], "relaxed_in": "r²SCAN+D4", "starting_structure": "a measured one from the Crystallography Open Database"}, "values": {"electronic_permittivity": "2.74 (in r²SCAN)", "static_permittivity": 5.9, "refractive_index": "1.656 (in r²SCAN)", "birefringence": "0.014 (in r²SCAN)", "lowest_optical_vibration_at_Γ_in_cm⁻¹": 161, "highest_vibration_at_Γ_without_the_longitudinal_shift_in_cm⁻¹": 1038, "highest_vibration_at_Γ_with_the_longitudinal_shift_in_cm⁻¹": 1129}, "notes_on_the_results": {"notes": ["Electronic permittivity ε∞, with the ions held: 2.73 in the plane of a and b and 2.77 along c, with a mean of 2.74. Well below the gap and above the vibrations, the mean gives a refractive index of 1.656, and the birefringence is 0.014, with the higher index for a field along c.", "Born charges in e, as means over directions, with their range over an element's sites: Be +1.92 to +1.93, Si +3.21, O −1.77 to −1.76.", "Static permittivity, with the ions free and the cell held: 5.84 in the plane of a and b and 5.98 along c, with a mean of 5.89. Of the 3.15 that the ions add to the mean, 0.66 comes from the vibration at 704 cm⁻¹ (kinetic energy 53% Be and 46% O), 0.37 from that at 739 cm⁻¹ (64% Be and 35% O) and 0.34 from that at 422 cm⁻¹ (79% O and 11% Si). The lowest vibration that adds 0.1 or more is at 349 cm⁻¹ (94% O), and adds 0.15. The polar vibrations' mean frequency, weighted by what each adds and taken over inverse squares, is 619 cm⁻¹.", "Optical vibrations at Γ, without the longitudinal shift, run from 161 to 1038 cm⁻¹, and number 123. The lowest one's kinetic energy is 72% O and 19% Si, and the highest one's 59% O, 29% Si and 12% Be. With the field that a long polar wave brings, the highest frequency in any direction is 1129 cm⁻¹, and that vibration's kinetic energy is 51% O, 25% Si and 24% Be."]}, "run_times": {"this_calculation": ["Our DFT code, r²SCAN+D4 finite-difference Γ-point phonons with their ground state (42 atoms, 3×3×3 k-mesh): 3.0 min on 16 vCPUs (AMD EPYC).", "Our DFT code, r²SCAN DFPT permittivity and Born charges with their ground state (42 atoms, 3×3×3 k-mesh, further k-points of its own for the field's response): 12 s on 16 vCPUs (AMD EPYC).", "Together these used 50 vCPU-minutes."]}}